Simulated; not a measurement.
{"formula": "Hf3Cu4Ge4", "space_group": "Immm", "property": "Bader charges", "method": {"name": "r²SCAN, with Bader's analysis of the density", "program": "our DFT code", "known_error": "In our tests on over 100 crystals, our DFT code's and VASP's mean charges of an element differed by 0.01 e in the median, and by about 0.3 e at most, in perchlorates, where our DFT code's match a calculation with all the electrons."}, "notes": ["Sites are numbered by element in the order of the structure's list, and are given only where an element's atoms differ by 0.05 e or more.", "A Bader charge is not an oxidation state: in a salt it's usually smaller, and in an alloy it also counts how the atoms share the space.", "Our own script averages the atoms' charges, and gives any maximum of the density on a bond between two like atoms of a non-metal or metalloid to those atoms.", "Electrons between the atoms, as in an electride, count as an atom's unless the density has a maximum there.", "The values leave out spin–orbit coupling."], "values": {"mean_charges_e": {"Hf": 1.56, "Cu": -0.26, "Ge": -0.91}, "charges_of_unlike_sites_e": {"Ge1": -1.15, "Ge2": -0.66}, "mean_basin_volumes_Å3": {"Hf": 14.5, "Cu": 13.0, "Ge": 18.5}}, "structure": {"cell": {"a": 3.961, "b": 6.497, "c": 13.164}, "sites": [["Hf", "2a", 0, 0, 0], ["Hf", "4j", 0.5, 0, 0.3766], ["Cu", "8l", 0, 0.3061, 0.3279], ["Ge", "4h", 0, 0.2012, 0.5], ["Ge", "4i", 0, 0, 0.2158]], "relaxed_in": "r²SCAN", "starting_structure": "a calculated one from the Alexandria database"}, "ground_state": {"method": "r²SCAN", "program": "our DFT code", "energy_above_hull_meV_per_atom": 46, "magnetic_order": "none"}, "run_times": {"this_property": ["Our DFT code, r²SCAN single point with Bader charges (11 atoms, 540 k-points): 32 s on 4 vCPUs (AMD EPYC)."]}}